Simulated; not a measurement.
{"subject": "A step of wet etching: the Ge–Si bond of Ge(OH)–Si at a corner of a ten-atom cage cut from silicon and capped with H, as on a (111) face, with Si elsewhere, attacked in water by HF, with 3 further water molecules", "context": "The cluster is a free molecule that stands for one site of SiGe, with no lattice to hold it. The etchant is met in dilute HF. Clusters and etchants are crossed systematically, so this needn't be a workable etch, and one step's rate isn't a film's etch rate.", "cluster_smiles": "[OH][Ge:1]12[SiH2][SiH]3[SiH2][SiH]([SiH2][SiH]([SiH2]3)[SiH2:2]1)[SiH2]2", "etchant_smiles": "[FH:3]", "numbered_atoms": "1 is the centre, 2 leaves it, and 3 or an atom like it attacks. Protons on N, O, S and halogens are free to move, so the names are of the starting forms.", "total_charge": 0, "method": {"search": "A learned potential (OrbMol-v2), with a correction for the solvent that we fitted to DFT, searched at random for the complexes, intermediates and saddles, with protons passing directly or by way of the other molecules. It kept only paths on which the named etchant breaks the named bond, though a water may bind the centre too, and which leave the cluster's other bonds whole. So an attack by another of the molecules, on another bond or on a capping group may be faster. Most of that search ran on a quicker network that we taught to copy the potential, which then refined the lowest. All structures are closed shells, so no path by way of radicals, or of the solid's own electrons and holes, was searched.", "structures_and_vibrations": "B3LYP-D4 in PySCF, in a C-PCM continuum of water with SMD's radii (but at least 2 Å for metals), then converged the lowest candidates, followed each saddle downhill to both its ends by relaxations in short steps, and gave the vibrations, by differences of its forces. Its basis is def2-SVP on H to F, and def2-TZVP on heavier atoms without the main groups' f functions, with diffuse functions on N, chalcogens and halogens. Every structure, vibration and energy here is from DFT or beyond. ", "energies": "Final energies are single points by PySCF, in the def2-TZVPD basis with density fitting, in SMD's continuum of water at 25 °C, with SMD18's radii for Br and I and at least 2 Å for each metal. Elements past Kr have def2's scalar-relativistic core potentials, and there is no other relativity, no spin–orbit coupling and no counterpoise correction. The second continuum is C-PCM, with 1.2 times the van der Waals radii (1.32 Å for H, and at least 2.4 Å for metals) and no surface tensions. The values in a vacuum are on the same structures. There most ions with two or more negative charges don't bind their last electrons, which only the basis holds in.", "charges_and_bond_orders": "Charges, Wiberg's bond orders (both in intrinsic atomic orbitals) and frontier levels are ωB97M-V's in SMD. Atoms are numbered by their lines in that point's own structure, and angles are in degrees.", "free_energies": "A free energy adds to each method's energy the zero-point and thermal terms of a rigid rotor and harmonic oscillator, with Grimme's free-rotor entropy for soft modes, at 1 mol/L. Each state is the lowest arrangement that was found for it, with no symmetry number or entropy of conformers, so values are for one bond. Changes of conformer and of hydrogen bonds, the moves of protons away from an intermediate's centre or within the reactants' and products' complexes, and a metal's uptake of water are all taken to be fast.", "barriers_and_rates": "The barrier is the largest rise in free energy along the path, from the separate reactants, their complex, or any intermediate that is reached before that rise's top. B3LYP-D4, with estimated thermal terms, judges which minima off the path are so reached. But where such a minimum seemed deep enough to raise the barrier, and its way in lay within about 30 kJ/mol of that top, ωB97M-V at 25 °C settles it for all methods. Every method's barrier is along the path that is lowest by ωB97M-V, which needn't be its own lowest. Rates are Eyring's, with no tunnelling or recrossing. The continuum is that of pure water at 25 °C at every temperature, which is a rough stand-in for a hot or concentrated bath, and its own entropy is counted in the energy. Bringing molecules together costs a gas's entropy here, so a barrier from the separate reactants probably grows too fast with temperature, by roughly 15 kJ/mol in 100 K, and these rates give no reliable activation energy."}, "known_errors": "These calculations missed their check against measurements, in every method. On 31 measured rates of molecules in water, ωB97M-V's barriers are 13 kJ/mol (17%) off on average, which is over a hundredfold in rate. It orders 49 of 53 clearly different pairs of molecules' rates rightly, but its differences are about as far off as the measured ones are large. Against 19 etch rates of Si, Ge and their compounds, each taken as one site's barrier, it's 27 kJ/mol (30%) off, and orders only 16 of 21 clear pairs rightly, so it doesn't predict selectivities. Its 22 activation energies are 30 kJ/mol (51%) too low on average. No molecule tested an oxidation, fluoride's attack on Si, or any bond of Si or Ge but Si–O, and nothing tested HfO₂, ZrO₂, a low-k film or any III–V compound but AlN. For bonds of Ge, ωB97M-V rightly makes SiGe slower than Si in TMAH, but with a barrier 40 kJ/mol (46%) too high. That of Ge in H₂O₂ is 57 (83%) too high, which wrongly makes it slower than Si there, though it really etches far faster. In our own tests, three new searches in place of the one, with an earlier and less thorough way of following them up, moved 102 barriers by 4 kJ/mol (6%) on average, 13 of them by over 10, and by at most 26. Converging and vibrating the structures again in a triple-zeta basis on every atom moved 21 smaller cases' barriers by 1.2 kJ/mol (1.4%) on average, and by at most 4. The forces leave out the grid's response. Adding it, on a finer grid, moved 34 structures' free energies by 0.3 kJ/mol on average (0.4% of a typical barrier), and by at most 3.", "separate_reactants": {"about": "The zero of every level is the cluster alone at 1 mol/L, and the etchant together with its waters at 1 mol/L, each in the continuum.", "cluster": {"centre": "Ge2", "centre's_charge": 0.35, "centre's_neighbours": [{"atoms": "Ge2–Si10", "group": "SiH₂(Si), which leaves", "length_ang": 2.397, "bond_order": 0.97, "charge": 0.27}, {"atoms": "Ge2–O1", "group": "OH", "length_ang": 1.847, "bond_order": 0.74, "charge": -0.88, "hydrogen_bonds_accepted": 0, "angle_from_the_leaving_atom": 105}, {"atoms": "Ge2–Si3", "group": "SiH₂(Si)", "length_ang": 2.404, "bond_order": 0.95, "charge": 0.25, "angle_from_the_leaving_atom": 110}, {"atoms": "Ge2–Si11", "group": "SiH₂(Si)", "length_ang": 2.404, "bond_order": 0.95, "charge": 0.25, "angle_from_the_leaving_atom": 110}], "highest_filled_eV": -9.034, "lowest_empty_eV": 0.162}, "etchant_with_its_waters": {"molecules": "HF + 3 H₂O", "highest_filled_eV": -11.694}}, "mechanism": "direct: no adduct of the new group was found to lie on the path", "lowest_path_found": [{"point": "the reactants' complex", "molecules": "GeSi₉H₁₆O + HF + 3 H₂O", "free_energy_at_25_C_kJ_per_mol": {"ωB97M-V": 17.9, "PBE0-D3(BJ)": 13.6, "r²SCAN-D4": 14.9, "LC-ωPBE-D3(BJ)": 16.1, "ωB97M-V in C-PCM": 17.1}, "energy_without_thermal_terms_by_ωB97M-V_kJ_per_mol": -34.3, "centre": "Ge2", "centre's_charge": 0.32, "centre's_neighbours": [{"atoms": "Ge2–Si10", "group": "SiH₂(Si), which leaves", "length_ang": 2.403, "bond_order": 0.96, "charge": 0.25}, {"atoms": "Ge2–O1", "group": "OH", "length_ang": 1.869, "bond_order": 0.69, "charge": -0.77, "hydrogen_bonds_accepted": 1, "angle_from_the_leaving_atom": 110}, {"atoms": "Ge2–Si3", "group": "SiH₂(Si)", "length_ang": 2.397, "bond_order": 0.97, "charge": 0.28, "angle_from_the_leaving_atom": 111}, {"atoms": "Ge2–Si11", "group": "SiH₂(Si)", "length_ang": 2.4, "bond_order": 0.96, "charge": 0.27, "angle_from_the_leaving_atom": 111}]}, {"point": "saddle 1", "what": "Between the two ends of its descents, Ge2–F12 forms, Ge2–Si10 breaks, H16 moves from O1 to Si10, H33 moves from F12 to O13, H36 moves from O13 to O15 and H38 moves from O15 to O1.", "unstable_mode_per_cm": "89i", "that_mode_mostly_changes": ["Si10–H16", "O15–H38"], "free_energy_at_25_C_kJ_per_mol": {"ωB97M-V": 152.4, "PBE0-D3(BJ)": 154.3, "r²SCAN-D4": 146.7, "LC-ωPBE-D3(BJ)": 171.8, "ωB97M-V in C-PCM": 160.2}, "energy_without_thermal_terms_by_ωB97M-V_kJ_per_mol": 108.6, "centre": "Ge2", "centre's_charge": 0.88, "centre's_neighbours": [{"atoms": "Ge2–Si10", "group": "SiH₂(Si), which leaves", "length_ang": 3.915, "bond_order": 0.04, "charge": -0.24}, {"atoms": "Ge2–O1", "group": "OH₂", "length_ang": 1.889, "bond_order": 0.61, "charge": -0.71, "hydrogen_bonds_accepted": 0, "angle_from_the_leaving_atom": 52}, {"atoms": "Ge2–Si3", "group": "SiH₂(Si)", "length_ang": 2.415, "bond_order": 0.94, "charge": 0.28, "angle_from_the_leaving_atom": 89}, {"atoms": "Ge2–Si11", "group": "SiH₂(Si)", "length_ang": 2.42, "bond_order": 0.93, "charge": 0.26, "angle_from_the_leaving_atom": 84}, {"atoms": "Ge2–F12", "group": "F", "length_ang": 1.817, "bond_order": 0.6, "charge": -0.57, "hydrogen_bonds_accepted": 1, "angle_from_the_leaving_atom": 147}], "other_changing_bonds": [{"atoms": "O1–H16", "length_ang": 1.082, "bond_order": 0.57}, {"atoms": "O1–H38", "length_ang": 1.07, "bond_order": 0.58}, {"atoms": "Si10–H16", "length_ang": 2.055, "bond_order": 0.3}, {"atoms": "O15–H38", "length_ang": 1.425, "bond_order": 0.25}]}, {"point": "the products' complex", "molecules": "GeSi₉H₁₇OF + 3 H₂O", "free_energy_at_25_C_kJ_per_mol": {"ωB97M-V": 8.4, "PBE0-D3(BJ)": 28.5, "r²SCAN-D4": 16.9, "LC-ωPBE-D3(BJ)": 20.3, "ωB97M-V in C-PCM": 13.0}, "energy_without_thermal_terms_by_ωB97M-V_kJ_per_mol": -41.7, "centre": "Ge2", "centre's_charge": 0.91, "centre's_neighbours": [{"atoms": "Ge2–Si10", "group": "SiH₃(Si), which leaves", "length_ang": 4.221, "bond_order": 0, "charge": 0.41}, {"atoms": "Ge2–O1", "group": "OH", "length_ang": 1.807, "bond_order": 0.79, "charge": -0.84, "hydrogen_bonds_accepted": 1}, {"atoms": "Ge2–Si3", "group": "SiH₂(Si)", "length_ang": 2.414, "bond_order": 0.94, "charge": 0.24}, {"atoms": "Ge2–Si11", "group": "SiH₂(Si)", "length_ang": 2.419, "bond_order": 0.93, "charge": 0.24}, {"atoms": "Ge2–F12", "group": "F", "length_ang": 1.822, "bond_order": 0.57, "charge": -0.61, "hydrogen_bonds_accepted": 0}]}], "barrier": {"at_25_C_kJ_per_mol": {"ωB97M-V": 152.4, "PBE0-D3(BJ)": 154.3, "r²SCAN-D4": 146.7, "LC-ωPBE-D3(BJ)": 171.8, "ωB97M-V in C-PCM": 160.2}, "range_over_the_methods_kJ_per_mol": 25.1, "that_range_as_percent_of_ωB97M-V's_barrier": 16, "by_ωB97M-V_it_runs": "from the separate reactants to saddle 1", "its_parts_by_ωB97M-V_kJ_per_mol": {"energy_in_a_vacuum": 96.3, "the_continuum": 12.3, "zero_point_energy": -6.5, "thermal_enthalpy": 2.4, "minus_T_times_entropy": 47.9}, "the_same_rise_by_the_structures'_B3LYP-D4_kJ_per_mol": 157.6}, "rates": [{"celsius": 25, "barrier_by_ωB97M-V_kJ_per_mol": 152.4, "log10_of_the_rate_per_second_with_1_mol_per_L_of_etchant": {"ωB97M-V": -13.9, "PBE0-D3(BJ)": -14.2, "r²SCAN-D4": -12.9, "LC-ωPBE-D3(BJ)": -17.3, "ωB97M-V in C-PCM": -15.3}, "log10_of_the_dilute_rate_constant_from_the_separate_reactants_by_ωB97M-V_L_per_mol_s": -13.9}, {"celsius": 80, "barrier_by_ωB97M-V_kJ_per_mol": 162.1, "log10_of_the_rate_per_second_with_1_mol_per_L_of_etchant": {"ωB97M-V": -11.1, "PBE0-D3(BJ)": -11.4, "r²SCAN-D4": -10.3, "LC-ωPBE-D3(BJ)": -14.0, "ωB97M-V in C-PCM": -12.3}}], "another_path": {"mechanism": "direct: no adduct of the new group was found to lie on the path", "points": ["the reactants' complex", {"point": "held point 1", "what": "No lower saddle was found for this part, in which Ge2–F12 forms, Ge2–Si10 breaks, H36 moves from F12 to O14, H37 moves from O14 to O15 and H38 moves from O15 to O1. In its place this is the structure relaxed with Ge2–Si10 held apart, from which DFT falls to the bonded side when it's let go.", "force_left_on_that_bond_eV_per_ang": 0.04, "free_energy_at_25_C_kJ_per_mol": {"ωB97M-V": 153.2, "PBE0-D3(BJ)": 155.5, "r²SCAN-D4": 148.5, "LC-ωPBE-D3(BJ)": 173.4, "ωB97M-V in C-PCM": 161.2}, "energy_without_thermal_terms_by_ωB97M-V_kJ_per_mol": 107.6, "centre": "Ge2", "centre's_charge": 0.88, "centre's_neighbours": [{"atoms": "Ge2–Si10", "group": "SiH₂(Si), which leaves", "length_ang": 3.909, "bond_order": 0.04, "charge": -0.26}, {"atoms": "Ge2–O1", "group": "OH₂", "length_ang": 1.894, "bond_order": 0.61, "charge": -0.7, "hydrogen_bonds_accepted": 0, "angle_from_the_leaving_atom": 53}, {"atoms": "Ge2–Si3", "group": "SiH₂(Si)", "length_ang": 2.415, "bond_order": 0.94, "charge": 0.28, "angle_from_the_leaving_atom": 88}, {"atoms": "Ge2–Si11", "group": "SiH₂(Si)", "length_ang": 2.419, "bond_order": 0.93, "charge": 0.26, "angle_from_the_leaving_atom": 84}, {"atoms": "Ge2–F12", "group": "F", "length_ang": 1.816, "bond_order": 0.6, "charge": -0.57, "hydrogen_bonds_accepted": 1, "angle_from_the_leaving_atom": 148}]}, {"point": "intermediate 1", "what": "an intermediate with the bond broken and a new group on the centre", "molecules": "GeSi₉H₁₇OF + 3 H₂O", "free_energy_at_25_C_kJ_per_mol": {"ωB97M-V": 142.1, "PBE0-D3(BJ)": 145.7, "r²SCAN-D4": 144.0, "LC-ωPBE-D3(BJ)": 162.9, "ωB97M-V in C-PCM": 152.5}, "energy_without_thermal_terms_by_ωB97M-V_kJ_per_mol": 91.3, "centre": "Ge2", "centre's_charge": 0.85, "centre's_neighbours": [{"atoms": "Ge2–Si10", "group": "SiH₂(Si), which leaves", "length_ang": 3.787, "bond_order": 0.05, "charge": -0.25}, {"atoms": "Ge2–O1", "group": "OH₂", "length_ang": 1.897, "bond_order": 0.62, "charge": -0.68, "hydrogen_bonds_accepted": 0, "angle_from_the_leaving_atom": 77}, {"atoms": "Ge2–Si3", "group": "SiH₂(Si)", "length_ang": 2.411, "bond_order": 0.94, "charge": 0.28, "angle_from_the_leaving_atom": 82}, {"atoms": "Ge2–Si11", "group": "SiH₂(Si)", "length_ang": 2.412, "bond_order": 0.94, "charge": 0.28, "angle_from_the_leaving_atom": 77}, {"atoms": "Ge2–F12", "group": "F", "length_ang": 1.828, "bond_order": 0.57, "charge": -0.61, "hydrogen_bonds_accepted": 0, "angle_from_the_leaving_atom": 170}]}, {"point": "saddle 2", "what": "Between the two ends of its descents, H38 moves from O1 to O15.", "unstable_mode_per_cm": "388i", "that_mode_mostly_changes": ["O1–H38", "O15–H38"], "free_energy_at_25_C_kJ_per_mol": {"ωB97M-V": 142.4, "PBE0-D3(BJ)": 143.1, "r²SCAN-D4": 139.3, "LC-ωPBE-D3(BJ)": 160.3, "ωB97M-V in C-PCM": 152.9}, "energy_without_thermal_terms_by_ωB97M-V_kJ_per_mol": 95.3, "centre": "Ge2", "centre's_charge": 0.86, "centre's_neighbours": [{"atoms": "Ge2–Si10", "group": "SiH₂(Si), which leaves", "length_ang": 3.787, "bond_order": 0.05, "charge": -0.26}, {"atoms": "Ge2–O1", "group": "OH", "length_ang": 1.856, "bond_order": 0.69, "charge": -0.75, "hydrogen_bonds_accepted": 1, "angle_from_the_leaving_atom": 77}, {"atoms": "Ge2–Si3", "group": "SiH₂(Si)", "length_ang": 2.412, "bond_order": 0.94, "charge": 0.27, "angle_from_the_leaving_atom": 82}, {"atoms": "Ge2–Si11", "group": "SiH₂(Si)", "length_ang": 2.412, "bond_order": 0.94, "charge": 0.27, "angle_from_the_leaving_atom": 77}, {"atoms": "Ge2–F12", "group": "F", "length_ang": 1.833, "bond_order": 0.56, "charge": -0.61, "hydrogen_bonds_accepted": 0, "angle_from_the_leaving_atom": 172}], "other_changing_bonds": [{"atoms": "O1–H38", "length_ang": 1.255, "bond_order": 0.37}, {"atoms": "O15–H38", "length_ang": 1.162, "bond_order": 0.46}]}, {"point": "intermediate 2", "what": "an intermediate with the bond broken and a new group on the centre", "molecules": "GeSi₉H₁₆OF⁻ + H₃O⁺ + 2 H₂O", "free_energy_at_25_C_kJ_per_mol": {"ωB97M-V": 139.7, "PBE0-D3(BJ)": 142.6, "r²SCAN-D4": 140.5, "LC-ωPBE-D3(BJ)": 157.7, "ωB97M-V in C-PCM": 149.5}, "energy_without_thermal_terms_by_ωB97M-V_kJ_per_mol": 91.0, "centre": "Ge2", "centre's_charge": 0.88, "centre's_neighbours": [{"atoms": "Ge2–Si10", "group": "SiH₂(Si), which leaves", "length_ang": 3.78, "bond_order": 0.04, "charge": -0.26}, {"atoms": "Ge2–O1", "group": "OH", "length_ang": 1.841, "bond_order": 0.72, "charge": -0.8, "hydrogen_bonds_accepted": 1, "angle_from_the_leaving_atom": 78}, {"atoms": "Ge2–Si3", "group": "SiH₂(Si)", "length_ang": 2.409, "bond_order": 0.94, "charge": 0.25, "angle_from_the_leaving_atom": 78}, {"atoms": "Ge2–Si11", "group": "SiH₂(Si)", "length_ang": 2.41, "bond_order": 0.94, "charge": 0.26, "angle_from_the_leaving_atom": 81}, {"atoms": "Ge2–F12", "group": "F", "length_ang": 1.838, "bond_order": 0.55, "charge": -0.62, "hydrogen_bonds_accepted": 0, "angle_from_the_leaving_atom": 174}], "imaginary_modes_counted_as_real_per_cm": ["27i"]}, {"point": "saddle 3", "what": "Between the two ends of its descents, H36 moves from O14 to O15 and H37 moves from O15 to Si10.", "unstable_mode_per_cm": "480i", "that_mode_mostly_changes": ["O14–H36", "O15–H36"], "free_energy_at_25_C_kJ_per_mol": {"ωB97M-V": 142.9, "PBE0-D3(BJ)": 141.7, "r²SCAN-D4": 136.5, "LC-ωPBE-D3(BJ)": 157.1, "ωB97M-V in C-PCM": 153.7}, "energy_without_thermal_terms_by_ωB97M-V_kJ_per_mol": 97.9, "centre": "Ge2", "centre's_charge": 0.88, "centre's_neighbours": [{"atoms": "Ge2–Si10", "group": "SiH₂(Si), which leaves", "length_ang": 3.773, "bond_order": 0.04, "charge": -0.22}, {"atoms": "Ge2–O1", "group": "OH", "length_ang": 1.826, "bond_order": 0.75, "charge": -0.82, "hydrogen_bonds_accepted": 1, "angle_from_the_leaving_atom": 77}, {"atoms": "Ge2–Si3", "group": "SiH₂(Si)", "length_ang": 2.413, "bond_order": 0.94, "charge": 0.25, "angle_from_the_leaving_atom": 77}, {"atoms": "Ge2–Si11", "group": "SiH₂(Si)", "length_ang": 2.416, "bond_order": 0.93, "charge": 0.26, "angle_from_the_leaving_atom": 82}, {"atoms": "Ge2–F12", "group": "F", "length_ang": 1.837, "bond_order": 0.55, "charge": -0.62, "hydrogen_bonds_accepted": 0, "angle_from_the_leaving_atom": 173}], "other_changing_bonds": [{"atoms": "Si10–H37", "length_ang": 2.171, "bond_order": 0.23}, {"atoms": "O14–H36", "length_ang": 1.245, "bond_order": 0.39}, {"atoms": "O15–H36", "length_ang": 1.176, "bond_order": 0.45}, {"atoms": "O15–H37", "length_ang": 1.041, "bond_order": 0.65}]}, "the products' complex"], "barrier_at_25_C_kJ_per_mol": {"ωB97M-V": 153.2, "PBE0-D3(BJ)": 155.5, "r²SCAN-D4": 148.5, "LC-ωPBE-D3(BJ)": 173.4, "ωB97M-V in C-PCM": 161.2}}, "a_third_path": {"mechanism": "direct: no adduct of the new group was found to lie on the path", "points": ["the reactants' complex", {"point": "held point 2", "what": "No lower saddle was found for this part, in which Ge2–F12 forms, Ge2–Si10 breaks, H33 moves from F12 to O13 and H37 moves from O13 to O15. In its place this is the structure relaxed with Ge2–Si10 held apart, from which DFT falls to the bonded side when it's let go.", "force_left_on_that_bond_eV_per_ang": 0.1, "free_energy_at_25_C_kJ_per_mol": {"ωB97M-V": 153.2, "PBE0-D3(BJ)": 155.6, "r²SCAN-D4": 149.2, "LC-ωPBE-D3(BJ)": 175.2, "ωB97M-V in C-PCM": 165.1}, "energy_without_thermal_terms_by_ωB97M-V_kJ_per_mol": 98.9, "centre": "Ge2", "centre's_charge": 0.89, "centre's_neighbours": [{"atoms": "Ge2–Si10", "group": "SiH₂(Si), which leaves", "length_ang": 3.907, "bond_order": 0.05, "charge": -0.32}, {"atoms": "Ge2–O1", "group": "OH", "length_ang": 1.842, "bond_order": 0.7, "charge": -0.81, "hydrogen_bonds_accepted": 1, "angle_from_the_leaving_atom": 57}, {"atoms": "Ge2–Si3", "group": "SiH₂(Si)", "length_ang": 2.414, "bond_order": 0.93, "charge": 0.26, "angle_from_the_leaving_atom": 93}, {"atoms": "Ge2–Si11", "group": "SiH₂(Si)", "length_ang": 2.42, "bond_order": 0.93, "charge": 0.23, "angle_from_the_leaving_atom": 80}, {"atoms": "Ge2–F12", "group": "F", "length_ang": 1.828, "bond_order": 0.58, "charge": -0.58, "hydrogen_bonds_accepted": 1, "angle_from_the_leaving_atom": 151}]}, "intermediate 2", "saddle 3", "the products' complex"], "barrier_at_25_C_kJ_per_mol": {"ωB97M-V": 153.2, "PBE0-D3(BJ)": 155.6, "r²SCAN-D4": 149.2, "LC-ωPBE-D3(BJ)": 175.2, "ωB97M-V in C-PCM": 165.1}}, "net_reaction": {"about": "That bond's reaction with the neutral reagent, between separate molecules in the continuum with no explicit water, each at 1 mol/L but for water, which is pure. Against eight measured equilibria, ωB97M-V's net reactions are 28 kJ/mol (109%) too favourable for the four in which HF replaces a borate's OH, and 6 (47%) off on average for the rest. Against the NBS tables (Wagman et al., J. Phys. Chem. Ref. Data 11, Suppl. 2, 1982), ωB97M-V in SMD hydrates a lone HF 14 kJ/mol (43%) too weakly, and a water 4 kJ/mol (16%) too strongly, which by itself makes the side with HF too high.", "smiles": "F + [OH][Ge]12[SiH2][SiH]3[SiH2][SiH]([SiH2][SiH]([SiH2]3)[SiH2]1)[SiH2]2 >> [OH][Ge]1([F])[SiH2][SiH]2[SiH2][SiH]([SiH3])[SiH2][SiH]([SiH2]2)[SiH2]1", "free_energy_at_25_C_kJ_per_mol": {"ωB97M-V": -18.0, "PBE0-D3(BJ)": 0.3, "r²SCAN-D4": -16.4, "LC-ωPBE-D3(BJ)": -4.7, "ωB97M-V in C-PCM": -14.8}, "energy_without_thermal_terms_by_ωB97M-V_kJ_per_mol": -45.4}, "other_saddles_or_held_points": {"about": "These are the structures' own B3LYP-D4 energies, with no thermal terms, above the reactants' complex. None is on the paths above.", "list": [{"between": ["the reactants' complex", "a side reaction's product"], "is_a_saddle": true, "energy_kJ_per_mol": 78.2, "changing_bonds_ang": ["O–Ge 1.96", "O–H 1.12", "Ge–F 2.31", "O–H 1.31"]}, {"between": ["the reactants' complex", "an adduct"], "is_a_saddle": true, "energy_kJ_per_mol": 81.0, "changing_bonds_ang": ["O–H 1.09", "Ge–F 3.06", "F–H 1.40", "O–H 1.05", "O–H 1.37"]}, {"between": ["intermediate 1", "a side reaction's product"], "is_a_saddle": false, "energy_kJ_per_mol": 156.7, "changing_bonds_ang": ["Ge–Si 4.31"]}]}, "starts_in_the_search": 8639, "series": ["M(OH)–M′ in a ten-atom cage, as on a (111) face, in which what changes is the elements", "Ge(OH)–Si at a corner of a ten-atom cage cut from silicon and capped with H, as on a (111) face, with Si elsewhere with each etchant"], "structures_ang": {"the separate cluster": ["O -2.942 -2.052 1.758", "Ge -1.588 -1.069 0.973", "Si 0.101 -0.525 2.595", "Si 1.820 0.616 1.474", "Si 0.957 2.573 0.504", "Si -0.705 2.055 -1.072", "Si 0.202 0.664 -2.733", "Si 1.054 -1.309 -1.785", "Si 2.706 -0.764 -0.207", "Si -0.681 -2.491 -0.731", "Si -2.475 0.941 -0.003", "H -3.374 -1.546 2.464", "H -0.486 0.329 3.663", "H 0.617 -1.773 3.220", "H 2.897 0.975 2.442", "H 2.058 3.319 -0.167", "H 0.388 3.451 1.565", "H -1.208 3.313 -1.697", "H -0.845 0.329 -3.738", "H 1.299 1.386 -3.435", "H 1.649 -2.160 -2.857", "H 3.824 -0.055 -0.890", "H 3.255 -2.009 0.400", "H -1.745 -2.845 -1.709", "H -0.166 -3.744 -0.117", "H -3.544 0.594 -0.979", "H -3.068 1.797 1.060"], "the reactants' complex": ["O 2.575 0.222 -0.770", "Ge 0.973 -0.278 0.052", "Si 0.635 -2.582 -0.515", "Si -1.350 -3.249 0.547", "Si -1.119 -2.981 2.870", "Si -0.757 -0.725 3.418", "Si -2.546 0.575 2.625", "Si -2.779 0.336 0.300", "Si -3.135 -1.928 -0.219", "Si -0.829 1.077 -0.779", "Si 1.236 0.012 2.419", "F 2.816 -0.196 -3.096", "O 1.551 3.834 -2.448", "O 2.988 2.812 -0.384", "O 1.272 1.748 -4.208", "H 2.709 -0.019 -2.057", "H 0.527 -2.721 -1.992", "H 1.792 -3.387 -0.039", "H -1.617 -4.683 0.234", "H -2.360 -3.456 3.543", "H 0.018 -3.807 3.362", "H -0.652 -0.582 4.899", "H -3.804 0.138 3.292", "H -2.317 2.007 2.965", "H -3.944 1.141 -0.169", "H -3.286 -2.090 -1.692", "H -4.395 -2.390 0.427", "H -0.565 2.509 -0.479", "H -0.948 0.908 -2.251", "H 2.400 -0.785 2.891", "H 1.484 1.447 2.720", "H 1.814 1.013 -3.844", "H 1.410 3.087 -3.083", "H 3.908 3.093 -0.499", "H 2.782 1.191 -0.611", "H 2.489 3.230 -1.135", "H 0.360 1.421 -4.173", "H 0.665 4.057 -2.123"], "saddle 1": ["O -2.197 0.519 -1.021", "Ge -1.044 -0.971 -1.166", "Si 0.360 -0.542 -3.083", "Si 2.604 -0.385 -2.407", "Si 3.029 -2.058 -0.813", "Si 1.997 -1.538 1.232", "Si 2.657 0.592 1.961", "Si 2.124 2.299 0.441", "Si 3.166 1.745 -1.588", "Si -0.204 2.602 0.199", "Si -0.337 -1.700 1.031", "F -2.330 -2.149 -1.677", "O -4.065 -2.494 0.547", "O -2.669 1.358 2.811", "O -3.992 0.237 0.688", "H -1.558 1.307 -0.646", "H -0.170 0.684 -3.730", "H 0.145 -1.711 -3.976", "H 3.408 -0.670 -3.632", "H 4.499 -2.149 -0.592", "H 2.554 -3.377 -1.317", "H 2.387 -2.563 2.245", "H 2.013 0.845 3.282", "H 4.128 0.523 2.198", "H 2.883 3.493 0.939", "H 4.652 1.751 -1.450", "H 2.827 2.737 -2.650", "H -0.198 4.012 -0.351", "H -0.526 2.906 1.654", "H -0.787 -3.114 1.115", "H -1.078 -0.883 2.021", "H -3.186 2.036 3.275", "H -3.585 -2.557 -0.301", "H -4.942 -2.866 0.369", "H -1.935 1.850 2.399", "H -4.074 -0.746 0.776", "H -3.574 0.576 1.518", "H -2.981 0.402 -0.302"], "the products' complex": ["O -2.439 0.154 1.940", "Ge -0.669 0.519 1.979", "Si -0.260 2.518 0.690", "Si 1.997 2.646 0.037", "Si 3.365 1.304 1.396", "Si 2.858 -0.973 1.111", "Si 3.020 -1.580 -1.152", "Si 1.642 -0.264 -2.524", "Si 2.190 1.997 -2.212", "Si -0.617 -0.694 -2.064", "Si 0.714 -1.466 1.950", "F -0.468 1.111 3.691", "O -3.123 -2.436 1.547", "O -4.064 -1.772 -0.940", "O -3.864 0.887 -0.288", "H -3.275 1.386 -0.875", "H -1.160 2.486 -0.492", "H -0.638 3.662 1.561", "H 2.424 4.069 0.165", "H 4.788 1.532 1.022", "H 3.190 1.685 2.825", "H 3.832 -1.790 1.890", "H 4.436 -1.406 -1.583", "H 2.667 -3.019 -1.298", "H 1.900 -0.624 -3.949", "H 3.596 2.211 -2.653", "H 1.307 2.859 -3.046", "H -0.876 -0.469 -0.620", "H -0.951 -2.107 -2.374", "H 0.027 -2.505 1.141", "H 0.791 -1.922 3.363", "H -2.352 -3.013 1.443", "H -3.468 -2.298 0.629", "H -2.638 -0.821 1.885", "H -4.997 -1.994 -1.082", "H -4.047 -0.792 -0.802", "H -3.325 0.714 0.524", "H -1.512 0.205 -2.835"], "held point 1": ["O 0.089 1.031 2.276", "Ge -0.494 -0.659 1.651", "Si -2.858 -0.420 1.214", "Si -3.302 -0.817 -1.058", "Si -1.985 -2.620 -1.787", "Si 0.271 -1.989 -1.951", "Si 0.489 -0.101 -3.328", "Si -0.723 1.754 -2.557", "Si -2.967 1.080 -2.404", "Si 0.102 2.552 -0.497", "Si 1.167 -1.638 0.191", "F -0.301 -1.498 3.250", "O 3.621 1.772 0.726", "O 2.491 -1.571 3.804", "O 2.433 1.060 3.083", "H 0.075 1.635 1.408", "H -3.505 -1.445 2.075", "H -3.238 0.936 1.683", "H -4.740 -1.216 -1.115", "H -2.137 -3.776 -0.860", "H -2.457 -3.043 -3.135", "H 1.049 -3.126 -2.527", "H 1.940 0.226 -3.434", "H 0.037 -0.520 -4.688", "H -0.696 2.723 -3.703", "H -3.815 2.177 -1.853", "H -3.524 0.735 -3.745", "H -0.467 3.954 -0.551", "H 1.523 2.852 -0.955", "H 1.516 -2.930 0.839", "H 2.347 -0.740 0.208", "H 2.954 1.260 2.265", "H 2.885 2.098 0.175", "H 4.219 2.531 0.807", "H 2.767 -1.736 4.718", "H 1.523 -1.698 3.802", "H 2.605 0.116 3.327", "H 1.105 1.052 2.645"], "intermediate 1": ["O 0.058 2.025 -2.187", "Ge -0.372 1.929 -0.342", "Si -2.573 0.976 -0.095", "Si -2.674 -0.279 1.890", "Si -1.195 0.629 3.473", "Si 1.038 0.238 2.860", "Si 1.373 -2.057 2.478", "Si -0.021 -2.835 0.759", "Si -2.222 -2.553 1.513", "Si 0.535 -1.644 -1.209", "Si 1.604 1.550 0.988", "F -0.651 3.728 -0.185", "O -1.123 0.324 -3.721", "O 3.350 -0.465 -2.621", "O 2.479 2.065 -2.842", "H -0.427 1.370 -2.807", "H -2.872 0.188 -1.313", "H -3.496 2.142 -0.032", "H -4.068 -0.113 2.399", "H -1.442 2.091 3.623", "H -1.447 -0.016 4.792", "H 1.924 0.709 3.966", "H 1.135 -2.747 3.780", "H 2.810 -2.259 2.135", "H 0.222 -4.311 0.661", "H -2.536 -3.275 2.783", "H -3.193 -3.039 0.490", "H 0.081 -0.317 -0.571", "H -0.782 -1.868 -1.956", "H 2.084 2.894 1.406", "H 2.623 0.916 0.118", "H 3.500 -0.881 -3.486", "H -2.054 0.563 -3.862", "H -1.154 -0.509 -3.213", "H 2.570 -0.954 -2.238", "H 2.995 2.605 -2.222", "H 2.843 1.138 -2.763", "H 1.077 2.044 -2.446"], "saddle 2": ["O 0.115 2.070 -2.101", "Ge -0.354 1.953 -0.308", "Si -2.545 0.978 -0.055", "Si -2.657 -0.319 1.902", "Si -1.205 0.573 3.517", "Si 1.035 0.216 2.911", "Si 1.398 -2.070 2.503", "Si 0.027 -2.846 0.764", "Si -2.182 -2.585 1.502", "Si 0.566 -1.614 -1.182", "Si 1.591 1.562 1.062", "F -0.659 3.746 -0.080", "O -1.146 0.349 -3.685", "O 3.300 -0.343 -2.610", "O 2.443 2.085 -2.747", "H -0.392 1.450 -2.706", "H -2.857 0.207 -1.283", "H -3.485 2.130 0.034", "H -4.058 -0.180 2.401", "H -1.467 2.030 3.691", "H -1.463 -0.096 4.823", "H 1.909 0.675 4.031", "H 1.159 -2.782 3.793", "H 2.841 -2.253 2.169", "H 0.283 -4.318 0.653", "H -2.503 -3.323 2.761", "H -3.141 -3.069 0.466", "H 0.086 -0.315 -0.516", "H -0.744 -1.853 -1.937", "H 2.063 2.898 1.517", "H 2.636 0.952 0.204", "H 3.449 -0.745 -3.481", "H -2.085 0.570 -3.784", "H -1.141 -0.482 -3.174", "H 2.542 -0.864 -2.214", "H 2.798 1.124 -2.735", "H 2.521 2.412 -3.660", "H 1.321 2.076 -2.445"], "intermediate 2": ["O 2.713 -0.188 -1.273", "Ge 1.252 0.932 -1.242", "Si -0.740 -0.354 -1.669", "Si -2.585 0.553 -0.526", "Si -2.296 2.863 -0.227", "Si -0.574 3.290 1.312", "Si -0.995 2.171 3.336", "Si -1.107 -0.142 2.981", "Si -2.929 -0.496 1.548", "Si 0.855 -1.007 1.979", "Si 1.493 2.739 0.335", "F 1.563 1.744 -2.860", "O 1.136 -2.883 -3.917", "O 2.542 -2.690 -1.749", "O 1.386 -3.785 0.244", "H 2.617 -1.687 -1.539", "H -0.472 -1.760 -1.279", "H -0.968 -0.304 -3.139", "H -3.770 0.331 -1.409", "H -1.998 3.520 -1.531", "H -3.567 3.443 0.294", "H -0.523 4.763 1.556", "H -2.232 2.786 3.909", "H 0.117 2.501 4.276", "H -1.475 -0.772 4.291", "H -3.135 -1.952 1.291", "H -4.214 0.029 2.097", "H 0.721 0.003 0.830", "H 1.849 -0.177 2.780", "H 2.004 3.899 -0.447", "H 2.529 2.345 1.322", "H 0.509 -4.126 0.002", "H 0.203 -3.098 -3.751", "H 1.453 -3.584 -4.509", "H 1.976 -2.790 -2.588", "H 2.052 -3.146 -0.960", "H 1.199 -3.025 0.877", "H 3.414 0.055 -0.647"], "saddle 3": ["O 2.380 -0.282 -1.822", "Ge 0.870 0.743 -1.749", "Si -1.086 -0.626 -2.101", "Si -2.916 0.124 -0.826", "Si -2.775 2.443 -0.492", "Si -0.987 2.959 0.939", "Si -1.184 1.789 2.969", "Si -1.215 -0.525 2.598", "Si -3.083 -0.967 1.249", "Si 0.692 -1.282 1.430", "Si 1.047 2.564 -0.172", "F 1.077 1.570 -3.376", "O 3.965 -0.048 0.388", "O 2.246 -2.825 -2.290", "O 1.263 -3.882 -0.346", "H 2.306 -1.823 -2.115", "H -0.726 -2.030 -1.784", "H -1.412 -0.539 -3.551", "H -4.136 -0.167 -1.637", "H -2.607 3.145 -1.795", "H -4.045 2.920 0.123", "H -1.020 4.427 1.218", "H -2.405 2.314 3.651", "H -0.021 2.164 3.826", "H -1.460 -1.197 3.913", "H -3.218 -2.430 0.994", "H -4.362 -0.517 1.875", "H 0.471 -0.228 0.344", "H 1.764 -0.502 2.183", "H 1.422 3.764 -0.971", "H 2.157 2.263 0.766", "H 0.400 -4.259 -0.596", "H 4.333 0.847 0.460", "H 3.331 -0.108 1.126", "H 3.156 -3.141 -2.419", "H 1.743 -3.383 -1.296", "H 1.055 -3.115 0.325", "H 2.977 -0.157 -1.038"], "held point 2": ["O -2.008 1.588 -0.181", "Ge -1.814 -0.203 0.205", "Si -2.154 -1.476 -1.817", "Si -0.199 -2.643 -2.390", "Si 0.598 -3.684 -0.442", "Si 1.572 -2.099 0.989", "Si 3.298 -0.996 -0.153", "Si 2.521 0.224 -1.999", "Si 1.456 -1.320 -3.414", "Si 1.043 1.952 -1.360", "Si -0.050 -0.611 1.810", "F -3.343 -0.339 1.198", "O -2.962 1.279 3.481", "O 0.591 3.499 2.048", "O -1.958 3.045 1.881", "H -2.012 2.481 1.004", "H -2.608 -0.519 -2.859", "H -3.256 -2.431 -1.520", "H -0.631 -3.698 -3.355", "H 1.634 -4.690 -0.809", "H -0.515 -4.401 0.241", "H 2.123 -2.804 2.185", "H 3.998 -0.100 0.813", "H 4.279 -2.047 -0.555", "H 3.769 0.604 -2.746", "H 0.813 -0.624 -4.568", "H 2.431 -2.289 -3.997", "H 1.296 2.878 -2.537", "H 1.970 2.637 -0.355", "H -0.737 -1.210 2.986", "H 0.519 0.700 2.206", "H -1.147 1.832 -0.647", "H -3.278 0.641 2.809", "H -3.758 1.574 3.952", "H 0.802 4.447 2.049", "H 0.988 3.155 1.223", "H -2.307 2.418 2.606", "H -0.966 3.231 2.020"]}, "run_times": ["search by a learned potential (OrbMol-v2) plus a model of solvation (38 atoms): 1,226 s on 32 vCPUs (AMD EPYC).", "convergence of saddles, with the descents to their ends, by B3LYP-D4 in C-PCM water, in PySCF, 8 runs (38 atoms): 949 to 7,872 s each on 32 vCPUs (AMD EPYC, Intel Xeon).", "relaxation of the lowest candidates by B3LYP-D4 in C-PCM water, in PySCF, 6 runs (38 atoms): 228 to 2,765 s each on 32 vCPUs (AMD EPYC).", "vibrations by B3LYP-D4 in C-PCM water, in PySCF, 20 runs (27 to 38 atoms): 1,036 to 2,586 s each on 32 vCPUs (AMD EPYC, Intel Xeon).", "def2-TZVPD single points in PySCF, in four functionals in SMD water, and in ωB97M-V also in C-PCM and a vacuum, 10 runs (38 atoms): 835 to 1,524 s each on 16 vCPUs (AMD EPYC, Intel Xeon).", "search by a learned potential (OrbMol-v2) plus a model of solvation, 5 runs (11 to 38 atoms): 125 to 900 s each on 16 vCPUs (AMD EPYC, Intel Xeon).", "relaxed scan of a bond by B3LYP-D4 in C-PCM water, in PySCF (38 atoms): 4,703 s on 32 vCPUs (AMD EPYC).", "relaxation of the lowest candidates by B3LYP-D4 in C-PCM water, in PySCF, 2 runs (27 to 29 atoms): 99 to 681 s each on 16 vCPUs (AMD EPYC).", "relaxation of the lowest candidates by B3LYP-D4 in C-PCM water, in PySCF, 6 runs (2 to 11 atoms): 12 to 117 s each on 4 vCPUs (AMD EPYC, Intel Xeon).", "vibrations by B3LYP-D4 in C-PCM water, in PySCF, 3 runs (2 to 11 atoms): 7 to 113 s each on 4 vCPUs (AMD EPYC, Intel Xeon).", "def2-TZVPD single points in PySCF, in four functionals in SMD water, and in ωB97M-V also in C-PCM and a vacuum, 3 runs (2 to 11 atoms): 11 to 86 s each on 4 vCPUs (AMD EPYC, Intel Xeon).", "search by a learned potential (OrbMol-v2) plus a model of solvation (2 atoms): 11 s on 4 vCPUs (AMD EPYC).", "def2-TZVPD single points in PySCF, in four functionals in SMD water, and in ωB97M-V also in C-PCM and a vacuum, 2 runs (27 to 29 atoms): 669 to 945 s each on 8 vCPUs (AMD EPYC)."]}